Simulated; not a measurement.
{"material": "HfRh₃ on ZnO(10-10)", "family": "contacts to zinc oxide and gallium oxide", "design": {"semiconductor": "ZnO", "face": "(10-10)", "contact": "HfRh3"}, "name": "HfRh₃ on ZnO(10-10)", "semiconductor": "ZnO", "semiconductor_face": "(10-10)", "contact": "HfRh3", "contact_structure": "relaxed from COD 1537856", "contact_space_group": "Pm-3m", "spin": "none, so any magnetic order is left out", "terminating_element": null, "segregated_element": null, "method": "Periodic cells of alternating semiconductor and contact, each with two interfaces and its own orientation of the contact, which takes the strain. The learned potential PET-MAD chose each cell's endings and arrangement. Our DFT code then relaxed all but the semiconductor's middle in r²SCAN (PAW, 480 eV). A barrier joins r²SCAN's Fermi level to the bulk's HSE06 band edges through the electrostatic potential in that middle, with spin–orbit coupling in the valence edge. It and the interface energy are means of the cell's two interfaces. The interface energy is against the bulk semiconductor and the strained contact, whose strain energy is the learned potential's, at the chemical potentials given, which are in the middle of any range that is left free, and against the pure element for any added atoms. That with no reservoir has each cell at the potentials that favour it least, of those that the two crystals allow. A relaxation has settled once its forces are under 0.12 eV/Å and the next step promises under 0.03 eV, or once they are under 0.35 eV/Å and two steps have gained under 0.03 eV.", "check_against_measurements": {"summary": "This method failed its comparison with measurements on such contacts. Against published electron barriers of 28 contacts on ZnO and β-Ga₂O₃, it was 0.57 eV off (root mean square), and 0.28 eV too low on average. The difference between two contacts was 0.75 eV off, which is worse than the 0.25 eV of predicting none, as it makes barriers vary with the metal far more than measured ones do. Compounds and interface energies are unchecked. That comparison came before the search was made to favour stoichiometric faces, and a rerun of most of its cases was still worse than predicting none. The calculated gaps of ZnO and β-Ga₂O₃ are only 2.50 and 4.19 eV, against a measured 3.35 (as quoted in Allen's thesis, University of Canterbury, 2008) and 4.88 (as quoted by Mock et al., Physical Review B 96, 245205, 2017), so hole barriers are probably too low. So these values are this method's, and aren't known to be a real contact's.", "properties": {}}, "notes": ["every interface is clean and at 0 K; the search lets the outer 3 to 4 Å of each crystal mix, which for a reactive metal can take up most or all of the contact, as that may be only 11 Å thick", "the search is short and can miss the lowest arrangement, and the barriers have no image lowering or band bending", "the k-mesh is shifted to leave out the zone's centre, so states at a band's very edge aren't sampled; a negative barrier means that the Fermi level lies in the band, and its size is rough", "VASP supplied the band edges' small steps from the k-mesh to the true extrema, and the spin–orbit shift", "in choosing the cells, any more or less O than a stoichiometric face has was priced at whichever end of the semiconductor's range of chemical potentials favours it least"], "caution": "Some of these results are doubtful; see the notes after them.", "electron_barrier_eV": -0.31, "hole_barrier_eV": 2.81, "hse06_band_gap_eV": 2.5, "interface_energy_J_per_m2": 0.69, "interface_energy_with_no_reservoir_J_per_m2": 1.59, "values_are": "means over the cells", "cells_without_a_result": 0, "barrier_standard_error_eV": 0.27, "barrier_standard_error_is": "from the 0.27 eV by which such a contact's cells usually scatter", "chemical_potentials_against_the_elements_eV": {"Zn": -1.64, "O": -1.64, "Hf": -1.56, "Rh": -0.52}, "cells": [{"contact_face": "(111)", "contact_strains_percent": [1.3, -5.6], "area_angstrom2": 50.8, "formula": "Hf14O50Rh31Zn50", "electron_barrier_eV": -0.31, "hole_barrier_eV": 2.81, "interface_energy_J_per_m2": 0.69, "rough_electron_barriers_at_the_semiconductors_upper_and_lower_faces_from_the_field_in_its_middle_eV": [-0.2, -0.42], "k_mesh": [6, 4, 1], "largest_force_eV_per_angstrom": 0.079, "relaxation_settled": true, "thickest_mixed_layer_angstrom": 2.1, "contact_atoms": 45, "contact_atoms_over_3.6_angstrom_from_the_semiconductors": 23, "structure_from_the_learned_potential": {"lattice_angstrom": [[0.0, 5.226, 0.0], [-9.716, 0.0, 0.0], [-0.782, -0.702, 37.432]], "species": ["Hf", "Hf", "Rh", "Rh", "Rh", "Rh", "Rh", "Rh", "Rh", "Rh", "Rh", "Rh", "Zn", "Rh", "Hf", "Hf", "Zn", "O", "Hf", "Zn", "O", "O", "O", "O", "Zn", "O", "Zn", "Zn", "Zn", "O", "Zn", "Zn", "O", "O", "O", "O", "O", "Zn", "Zn", "Zn", "O", "O", "O", "Zn", "Zn", "Zn", "Zn", "O", "Zn", "O", "Zn", "O", "Zn", "O", "Zn", "O", "Zn", "O", "Zn", "O", "Zn", "O", "Zn", "O", "Zn", "O", "Zn", "O", "Zn", "O", "Zn", "O", "Zn", "O", "Zn", "O", "Zn", "O", "Zn", "O", "Zn", "O", "Zn", "O", "Zn", "O", "Zn", "O", "Zn", "O", "Zn", "O", "Zn", "O", "Zn", "Zn", "Zn", "O", "O", "O", "Zn", "Zn", "O", "O", "O", "Zn", "O", "Zn", "O", "Zn", "Zn", "O", "O", "Hf", "O", "Zn", "Hf", "Rh", "Hf", "Rh", "Zn", "Rh", "Rh", "Rh", "Rh", "Hf", "Rh", "Rh", "Hf", "Hf", "Hf", "Rh", "Rh", "Rh", "Rh", "Rh", "Rh", "Hf", "Hf", "Rh", "Rh", "Rh", "Rh", "Rh", "Rh"], "cartesian_positions_angstrom": [[-3.366, 4.371, -16.69], [-8.197, 1.752, -16.665], [-5.761, 3.068, -16.54], [-0.904, 0.457, -16.587], [-0.907, 3.048, -16.55], [-8.151, 4.35, -16.479], [-3.274, 1.75, -16.436], [-5.802, 0.428, -16.323], [-9.143, 0.588, -14.427], [-1.909, 4.399, -14.407], [-4.222, 3.146, -14.315], [-6.768, 2.083, -14.286], [-4.286, 0.532, -14.271], [-9.211, 3.16, -14.227], [-1.793, 1.754, -13.792], [-6.866, 4.76, -13.449], [-5.238, 2.267, -12.213], [-5.464, 0.195, -12.134], [-0.497, 4.456, -12.169], [-8.146, 2.179, -12.149], [-8.36, 0.114, -11.912], [-1.577, 0.919, -11.904], [-1.441, 3.514, -10.483], [-4.89, 3.039, -10.411], [-4.928, 5.033, -10.319], [-8.094, 3.007, -10.304], [-8.062, 4.994, -9.983], [-1.735, 0.215, -9.944], [-3.204, 2.662, -9.503], [-3.435, 0.663, -9.326], [-0.03, 2.587, -9.326], [-6.446, 2.446, -9.318], [-6.458, 0.478, -9.255], [-9.706, 0.608, -9.238], [-3.216, 3.23, -7.613], [-6.469, 3.172, -7.501], [-0.006, 3.218, -7.484], [-3.289, 5.206, -7.433], [-6.464, 5.147, -7.36], [-0.008, 5.19, -7.342], [-1.663, 0.623, -6.547], [-8.091, 0.601, -6.509], [-4.861, 0.619, -6.503], [-4.82, 2.594, -6.566], [-1.647, 2.606, -6.548], [-8.092, 2.578, -6.53], [-4.857, -0.01, -4.622], [-4.851, 3.237, -4.713], [-1.624, 0.003, -4.643], [-1.622, 3.247, -4.704], [-8.095, -0.011, -4.62], [-8.096, 3.238, -4.69], [-6.478, 2.62, -3.74], [-6.478, 0.64, -3.74], [-3.239, 2.62, -3.74], [-3.239, 0.64, -3.74], [0.0, 2.62, -3.74], [0.0, 0.64, -3.74], [-3.239, 0.008, -1.87], [-3.239, 3.253, -1.87], [0.0, 0.008, -1.87], [0.0, 3.253, -1.87], [-6.478, 0.008, -1.87], [-6.478, 3.253, -1.87], [-4.858, 2.62, -0.935], [-4.858, 0.64, -0.935], [-1.619, 2.62, -0.935], [-1.619, 0.64, -0.935], [-8.097, 2.62, -0.935], [-8.097, 0.64, -0.935], [-1.619, 0.008, 0.935], [-1.619, 3.253, 0.935], [-8.097, 0.008, 0.935], [-8.097, 3.253, 0.935], [-4.858, 0.008, 0.935], [-4.858, 3.253, 0.935], [-3.239, 2.62, 1.87], [-3.239, 0.64, 1.87], [0.0, 2.62, 1.87], [0.0, 0.64, 1.87], [-6.478, 2.62, 1.87], [-6.478, 0.64, 1.87], [0.0, 0.008, 3.74], [0.0, 3.253, 3.74], [-6.478, 0.008, 3.74], [-6.478, 3.253, 3.74], [-3.239, 0.008, 3.74], [-3.239, 3.253, 3.74], [-1.603, 2.624, 4.658], [-1.61, 0.641, 4.689], [-8.11, 2.63, 4.674], [-8.101, 0.642, 4.693], [-4.863, 2.584, 4.592], [-4.86, 0.615, 4.682], [-8.17, 5.23, 6.536], [-1.506, 5.237, 6.54], [-4.88, 5.179, 6.534], [-4.894, 3.201, 6.465], [-8.185, 3.246, 6.582], [-1.528, 3.253, 6.559], [-3.211, 2.55, 7.222], [-6.527, 2.549, 7.318], [-3.2, 0.592, 7.378], [-6.514, 0.579, 7.468], [-9.689, 0.661, 7.625], [-0.017, 2.678, 7.674], [-3.342, 3.204, 9.048], [-3.005, 5.108, 9.159], [-6.481, 3.208, 9.19], [-6.917, 5.176, 9.277], [-9.361, 0.678, 9.607], [-9.699, 2.718, 9.762], [-4.766, 0.595, 9.955], [-4.84, 2.58, 10.11], [-1.446, 0.072, 10.314], [-7.805, 2.416, 10.92], [-0.602, 3.764, 11.374], [-7.879, 5.075, 11.64], [-5.288, 0.034, 11.894], [-3.275, 3.389, 12.07], [-2.281, 0.978, 11.933], [-6.152, 2.663, 12.782], [-1.471, 2.349, 13.904], [-8.777, 3.651, 13.793], [-3.964, 1.055, 13.895], [-8.836, 1.075, 13.907], [-1.521, 4.905, 13.999], [-6.463, 5.076, 14.15], [-4.082, 3.634, 14.377], [-7.274, 3.606, 16.213], [-2.385, 1.025, 16.22], [-7.273, 1.026, 16.379], [-2.35, 3.634, 16.376], [-9.655, 4.95, 16.221], [-4.862, 2.299, 16.434], [-9.662, 2.339, 16.235], [-4.883, 4.98, 16.411], [-5.698, 1.019, 18.755], [-0.789, 3.65, 18.636], [-5.726, 3.646, 18.591], [-0.838, 1.038, 18.516], [-8.102, 2.35, 18.582], [-3.246, 4.968, 18.596], [-8.112, 4.945, 18.565], [-3.247, 2.335, 18.6]]}, "structure_relaxed_in_r2scan": {"lattice_angstrom": [[0.0, 5.226, 0.0], [-9.716, 0.0, 0.0], [-0.786, -0.723, 37.451]], "species": ["Hf", "Hf", "Rh", "Rh", "Rh", "Rh", "Rh", "Rh", "Rh", "Rh", "Rh", "Rh", "Zn", "Rh", "Hf", "Hf", "Zn", "O", "Hf", "Zn", "O", "O", "O", "O", "Zn", "O", "Zn", "Zn", "Zn", "O", "Zn", "Zn", "O", "O", "O", "O", "O", "Zn", "Zn", "Zn", "O", "O", "O", "Zn", "Zn", "Zn", "Zn", "O", "Zn", "O", "Zn", "O", "Zn", "O", "Zn", "O", "Zn", "O", "Zn", "O", "Zn", "O", "Zn", "O", "Zn", "O", "Zn", "O", "Zn", "O", "Zn", "O", "Zn", "O", "Zn", "O", "Zn", "O", "Zn", "O", "Zn", "O", "Zn", "O", "Zn", "O", "Zn", "O", "Zn", "O", "Zn", "O", "Zn", "O", "Zn", "Zn", "Zn", "O", "O", "O", "Zn", "Zn", "O", "O", "O", "Zn", "O", "Zn", "O", "Zn", "Zn", "O", "O", "Hf", "O", "Zn", "Hf", "Rh", "Hf", "Rh", "Zn", "Rh", "Rh", "Rh", "Rh", "Hf", "Rh", "Rh", "Hf", "Hf", "Hf", "Rh", "Rh", "Rh", "Rh", "Rh", "Rh", "Hf", "Hf", "Rh", "Rh", "Rh", "Rh", "Rh", "Rh"], "cartesian_positions_angstrom": [[-3.392, 4.366, -16.724], [-8.208, 1.751, -16.702], [-5.768, 3.067, -16.548], [-0.903, 0.46, -16.608], [-0.907, 3.06, -16.55], [-8.15, 4.347, -16.483], [-3.261, 1.749, -16.419], [-5.812, 0.422, -16.345], [-9.112, 0.609, -14.445], [-1.912, 4.426, -14.431], [-4.204, 3.19, -14.309], [-6.762, 2.093, -14.307], [-4.313, 0.589, -14.286], [-9.221, 3.17, -14.199], [-1.777, 1.76, -13.782], [-6.848, 4.775, -13.416], [-5.249, 2.276, -12.233], [-5.479, 0.221, -12.104], [-0.477, 4.443, -12.154], [-8.124, 2.172, -12.168], [-8.343, 0.108, -11.905], [-1.573, 0.906, -11.922], [-1.444, 3.518, -10.476], [-4.889, 3.036, -10.416], [-4.923, 5.026, -10.32], [-8.098, 3.008, -10.311], [-8.056, 4.996, -9.985], [-1.749, 0.231, -9.982], [-3.194, 2.672, -9.53], [-3.436, 0.67, -9.325], [-0.027, 2.583, -9.335], [-6.443, 2.45, -9.328], [-6.456, 0.483, -9.247], [-9.716, 0.607, -9.248], [-3.219, 3.23, -7.617], [-6.47, 3.172, -7.498], [-0.006, 3.216, -7.485], [-3.288, 5.205, -7.446], [-6.465, 5.147, -7.366], [-0.015, 5.189, -7.364], [-1.664, 0.624, -6.545], [-8.097, 0.6, -6.51], [-4.86, 0.618, -6.5], [-4.818, 2.592, -6.574], [-1.649, 2.607, -6.557], [-8.094, 2.576, -6.536], [-4.857, -0.012, -4.632], [-4.851, 3.235, -4.708], [-1.624, 0.003, -4.655], [-1.623, 3.246, -4.699], [-8.096, -0.012, -4.632], [-8.097, 3.237, -4.684], [-6.478, 2.62, -3.74], [-6.478, 0.64, -3.74], [-3.239, 2.62, -3.74], [-3.239, 0.64, -3.74], [0.0, 2.62, -3.74], [0.0, 0.64, -3.74], [-3.239, 0.008, -1.87], [-3.239, 3.253, -1.87], [0.0, 0.008, -1.87], [0.0, 3.253, -1.87], [-6.478, 0.008, -1.87], [-6.478, 3.253, -1.87], [-4.858, 2.62, -0.935], [-4.858, 0.64, -0.935], [-1.619, 2.62, -0.935], [-1.619, 0.64, -0.935], [-8.097, 2.62, -0.935], [-8.097, 0.64, -0.935], [-1.619, 0.008, 0.935], [-1.619, 3.253, 0.935], [-8.097, 0.008, 0.935], [-8.097, 3.253, 0.935], [-4.858, 0.008, 0.935], [-4.858, 3.253, 0.935], [-3.239, 2.62, 1.87], [-3.239, 0.64, 1.87], [0.0, 2.62, 1.87], [0.0, 0.64, 1.87], [-6.478, 2.62, 1.87], [-6.478, 0.64, 1.87], [0.0, 0.008, 3.74], [0.0, 3.253, 3.74], [-6.478, 0.008, 3.74], [-6.478, 3.253, 3.74], [-3.239, 0.008, 3.74], [-3.239, 3.253, 3.74], [-1.602, 2.623, 4.664], [-1.609, 0.642, 4.684], [-8.111, 2.63, 4.685], [-8.101, 0.644, 4.687], [-4.863, 2.584, 4.603], [-4.86, 0.615, 4.681], [-8.166, 5.238, 6.546], [-1.502, 5.242, 6.549], [-4.882, 5.177, 6.547], [-4.896, 3.205, 6.464], [-8.185, 3.253, 6.58], [-1.531, 3.259, 6.549], [-3.209, 2.543, 7.223], [-6.532, 2.559, 7.34], [-3.199, 0.587, 7.378], [-6.511, 0.587, 7.47], [-9.689, 0.672, 7.615], [-0.023, 2.684, 7.682], [-3.331, 3.194, 9.041], [-3.002, 5.104, 9.17], [-6.464, 3.227, 9.197], [-6.929, 5.194, 9.296], [-9.347, 0.711, 9.63], [-9.739, 2.729, 9.741], [-4.758, 0.589, 9.945], [-4.828, 2.58, 10.096], [-1.435, 0.087, 10.297], [-7.787, 2.478, 10.988], [-0.624, 3.778, 11.343], [-7.881, 5.152, 11.634], [-5.288, 0.034, 11.881], [-3.277, 3.385, 12.062], [-2.273, 0.98, 11.95], [-6.119, 2.649, 12.809], [-1.472, 2.351, 13.93], [-8.776, 3.685, 13.722], [-3.952, 1.05, 13.893], [-8.827, 1.108, 13.972], [-1.538, 4.901, 13.995], [-6.445, 5.126, 14.132], [-4.059, 3.634, 14.392], [-7.28, 3.588, 16.127], [-2.396, 1.015, 16.204], [-7.272, 1.017, 16.393], [-2.352, 3.63, 16.409], [-9.67, 4.932, 16.213], [-4.889, 2.271, 16.411], [-9.682, 2.336, 16.275], [-4.886, 4.969, 16.422], [-5.685, 0.995, 18.8], [-0.786, 3.628, 18.662], [-5.744, 3.627, 18.569], [-0.849, 1.012, 18.511], [-8.105, 2.335, 18.582], [-3.249, 4.948, 18.611], [-8.113, 4.92, 18.56], [-3.246, 2.314, 18.596]]}}], "notes_on_the_results": {"notes": ["at electron barriers under 0.37 eV the Fermi level is inside r²SCAN's own conduction band, whose electrons may hold the barrier up", "in its cell the two crystals have mixed, so the interface isn't abrupt: the barrier there is that of the mixed layer found, and not of the contact's own crystal and face, and the interface energy includes the heat of that reaction, as far as this thin cell and short search let it go", "the search could add or remove atoms at the chemical potentials given, as if from a reservoir, and the interface energy includes what that gained; had the two crystals been their only source, with pure elements left over, the same cells would give 1.59 J/m², or less if those elements reacted in turn"]}, "run_times": ["structure search with the learned potential PET-MAD (145 atoms): 922 s on 16 vCPUs (AMD EPYC).", "r²SCAN relaxation in our DFT code (145 atoms): 218 s on 16 vCPUs (Intel Xeon).", "r²SCAN single point in our DFT code (145 atoms): 1,240 s on 16 vCPUs (AMD EPYC)."]}